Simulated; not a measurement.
{"material": "amorphous Zr₃₉Cu₃₃Ti₂₈", "family": "amorphous metals", "design": {"base": "Zr", "second": "Cu", "second_percent": 33, "third": "Ti", "third_percent": 28, "fourth": null, "fourth_percent": 0}, "nominal_atomic_percent": {"Cu": 33.0, "Ti": 28.0, "Zr": 39.0}, "method": "One cell of this glass, which learned potentials quenched from the melt and DFT then relaxed. One cell's values scatter about the glass's. So fast a quench leaves more disorder than a real glass has, and the composition may really crystallise or unmix. VASP then calculated the cells in r²SCAN at one k-point, without spin. A cell counts as relaxed if no force is over 0.15 eV/Å. For the moduli, our DFT code relaxed the atoms of this cell further, to a tolerance of 0.01 eV/Å, in r²SCAN at one k-point, at VASP's volume and with spin treated as in VASP. No atom moved by more than 0.04 Å. Our DFT code then relaxed the atoms again under each of six strains, at ±1%. A cell gives no moduli if an atom then moves by over 0.15 Å. One k-point is coarse for a metal, so a finer mesh could move the moduli either way. The moduli are Voigt's averages, an upper bound. Neighbours are counted within the mean of their solid-angle shells, and their means are over the atoms. The mean bond length averages each kind of bond's median. The formation energy is from the elements' crystals and molecules, whose runs had their own cutoff and k-meshes, with no correction.", "check_against_measurements": {"summary": "Against measurements on amorphous metals, this method's mean error, and its root-mean-square error in a change, were: density 3% high and 9% (31 cases); Young's modulus 9% low and 17% (58 cases, and 2 with no value). Over amorphous materials of all sorts, they were 1% high and 2% for 50 bond lengths, and 1% high and 13% for 53 coordination numbers. No formation energy or thermal conductivity was compared. Magnetisations were compared almost only for alloys rich in Fe, Co and Ni. The spins start parallel, so a dilute alloy can keep a moment here and really be no ferromagnet, as Co₄₅Y₅₅ did, with 0.12 T. Moduli for which DFT relaxed the atoms under strain, as here, weren't compared with measurements. In those that were, a learned potential proposed how the atoms shift, which relaxes them less fully, and so gives stiffer values. So this record's method is probably further below measured moduli, on average, than that comparison shows.", "properties": {"density": {"bar": "missed, with an error in a change of 9%, against a bar of 5.5% and 80% for predicting no change", "least_change_taken_as_resolved": "10%"}, "Young's modulus": {"bar": "unchecked", "least_change_taken_as_resolved": "22%"}}}, "atoms_in_the_cell": {"Cu": 32, "Ti": 27, "Zr": 38}, "density_g_per_cm3": 6.561, "youngs_modulus_gpa": 68.691, "mean_coordination": 12.227, "mean_bond_length_angstrom": 2.933, "formation_energy_ev_per_atom": 0.015, "bulk_modulus_gpa": 110.544, "shear_modulus_gpa": 24.595, "failures": [], "structure_from_the_learned_potential": {"cubic_cell_side_angstrom": 11.99, "positions_angstrom": {"Cu": [[3.142, 10.982, 1.162], [0.802, 2.986, 8.963], [4.549, 9.323, 11.785], [11.474, 2.277, 4.053], [6.345, 4.166, 7.511], [0.156, 0.645, 9.601], [11.427, 6.183, 6.145], [6.521, 2.282, 5.716], [9.503, 8.317, 11.194], [6.039, 7.69, 0.699], [9.533, 0.067, 8.957], [11.025, 8.936, 3.949], [1.612, 5.395, 1.543], [2.898, 1.477, 0.341], [10.289, 11.406, 2.562], [6.974, 11.596, 9.336], [0.537, 2.187, 11.597], [6.538, 0.23, 4.156], [2.495, 9.042, 4.892], [6.584, 4.847, 2.364], [11.753, 4.881, 3.907], [6.004, 5.367, 11.874], [2.41, 4.654, 3.971], [4.54, 11.49, 8.058], [9.781, 11.112, 6.624], [2.774, 2.143, 7.234], [0.625, 5.501, 8.216], [4.738, 3.607, 3.673], [2.904, 3.226, 2.014], [10.054, 8.605, 6.339], [6.9, 2.523, 3.185], [5.146, 4.599, 9.754]], "Ti": [[4.467, 0.929, 5.665], [4.052, 4.009, 6.034], [1.9, 7.503, 9.088], [9.943, 6.03, 10.281], [0.325, 3.42, 1.92], [2.724, 11.234, 3.933], [10.574, 4.148, 8.236], [9.935, 3.847, 5.6], [2.935, 4.484, 8.604], [10.239, 4.156, 0.215], [4.407, 7.004, 10.592], [10.343, 2.298, 10.197], [7.911, 1.291, 10.857], [7.902, 3.143, 0.934], [5.729, 9.25, 8.926], [9.476, 4.091, 2.813], [1.242, 11.237, 11.484], [3.476, 8.851, 7.21], [0.631, 8.654, 6.415], [2.293, 6.36, 6.51], [2.126, 1.822, 4.431], [6.076, 10.306, 2.161], [11.036, 7.435, 8.48], [11.953, 8.676, 10.968], [3.019, 4.088, 11.451], [10.208, 1.653, 1.306], [7.219, 7.118, 9.896]], "Zr": [[0.449, 9.728, 1.881], [1.219, 7.111, 3.666], [8.835, 9.396, 8.776], [4.509, 1.085, 2.552], [5.179, 9.989, 5.04], [8.619, 5.94, 7.44], [11.849, 10.267, 8.577], [7.045, 4.802, 4.944], [7.809, 4.133, 10.05], [7.144, 11.524, 6.814], [11.858, 11.39, 4.747], [5.071, 6.436, 7.686], [7.625, 0.202, 1.494], [2.138, 7.764, 0.188], [0.654, 5.132, 10.843], [4.161, 5.682, 1.817], [5.468, 1.99, 8.706], [11.217, 1.387, 7.083], [8.46, 10.089, 4.387], [9.147, 9.102, 1.718], [1.004, 0.666, 2.037], [7.175, 8.264, 6.407], [5.378, 2.813, 11.989], [6.744, 7.661, 3.326], [5.058, 11.888, 11.362], [8.398, 2.307, 7.696], [7.241, 9.793, 11.399], [2.093, 11.553, 6.804], [8.304, 6.203, 0.775], [9.56, 6.783, 4.28], [4.335, 6.794, 4.717], [2.714, 1.328, 9.764], [11.215, 6.666, 1.34], [10.347, 11.232, 11.522], [3.82, 8.747, 2.354], [9.0, 1.291, 4.441], [2.868, 10.006, 9.803], [0.933, 3.765, 6.188]]}}, "structure_relaxed_by_dft": {"cubic_cell_side_angstrom": 11.979, "positions_angstrom": {"Cu": [[3.129, 10.916, 1.151], [0.761, 3.017, 8.988], [4.553, 9.325, 11.793], [11.431, 2.185, 4.126], [6.33, 4.235, 7.429], [11.968, 0.746, 9.67], [11.38, 6.189, 6.17], [6.51, 2.301, 5.664], [9.506, 8.278, 11.206], [6.049, 7.675, 0.704], [9.474, 0.07, 8.982], [11.154, 8.804, 3.972], [1.648, 5.331, 1.35], [2.919, 1.444, 0.283], [10.289, 11.472, 2.535], [6.958, 11.491, 9.319], [0.571, 2.263, 11.639], [6.518, 0.197, 4.14], [2.447, 9.026, 4.823], [6.656, 4.843, 2.327], [11.648, 4.892, 4.006], [6.056, 5.354, 11.863], [2.41, 4.583, 3.928], [4.533, 11.484, 8.059], [9.747, 11.026, 6.671], [2.75, 2.139, 7.192], [0.588, 5.473, 8.202], [4.752, 3.614, 3.667], [2.96, 3.192, 1.948], [10.075, 8.554, 6.353], [6.864, 2.51, 3.108], [5.164, 4.685, 9.727]], "Ti": [[4.45, 0.959, 5.674], [3.998, 4.051, 5.999], [2.02, 7.485, 9.028], [9.868, 5.971, 10.256], [0.452, 3.427, 2.167], [2.744, 11.229, 3.884], [10.533, 4.082, 8.265], [9.802, 3.751, 5.653], [2.917, 4.465, 8.598], [10.409, 4.215, 0.37], [4.397, 6.973, 10.669], [10.223, 2.37, 10.359], [7.719, 1.351, 10.696], [8.004, 3.137, 0.867], [5.687, 9.171, 8.949], [9.457, 3.997, 2.875], [1.207, 11.298, 11.419], [3.456, 8.923, 7.155], [0.633, 8.627, 6.424], [2.277, 6.354, 6.535], [2.127, 1.817, 4.388], [6.049, 10.341, 2.204], [11.135, 7.467, 8.585], [11.961, 8.696, 10.97], [3.071, 4.041, 11.365], [10.293, 1.695, 1.29], [7.217, 7.083, 9.872]], "Zr": [[0.446, 9.733, 1.869], [1.308, 6.984, 3.658], [8.867, 9.329, 8.761], [4.537, 1.082, 2.549], [5.152, 10.011, 5.038], [8.713, 6.021, 7.43], [11.891, 10.291, 8.598], [7.051, 4.804, 4.895], [7.807, 4.155, 9.995], [7.122, 11.54, 6.8], [11.812, 11.335, 4.75], [4.972, 6.485, 7.702], [7.661, 0.207, 1.444], [2.114, 7.788, 0.17], [0.655, 5.187, 10.797], [4.185, 5.632, 1.816], [5.383, 2.068, 8.688], [11.127, 1.324, 7.103], [8.555, 10.119, 4.385], [9.161, 9.149, 1.718], [1.046, 0.664, 2.048], [7.124, 8.295, 6.421], [5.417, 2.799, 11.941], [6.776, 7.72, 3.314], [5.015, 11.878, 11.332], [8.29, 2.275, 7.721], [7.234, 9.774, 11.398], [2.056, 11.553, 6.756], [8.344, 6.246, 0.801], [9.544, 6.759, 4.244], [4.374, 6.778, 4.709], [2.638, 1.295, 9.678], [11.277, 6.757, 1.412], [10.277, 11.228, 11.515], [3.822, 8.65, 2.356], [8.936, 1.277, 4.39], [2.855, 9.951, 9.798], [0.881, 3.729, 6.138]]}}, "run_times": ["tight r²SCAN relaxation in our DFT code, 6 runs (97 to 103 atoms): 54 to 221 s each on 16 vCPUs (AMD EPYC).", "r²SCAN relaxations in our DFT code at a strain of each sign, 21 runs (97 to 103 atoms): 84 to 231 s each on 16 vCPUs (AMD EPYC, Intel Xeon)."]}